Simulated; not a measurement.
{"defect": "N in place of O", "place": "4.7 Å from the electrode's outer plane at interface 1, in the amorphous SiO₂", "stack": "amorphous SiO₂ between Mo(110) electrodes with 1.8 more O per nm²", "series": ["N in place of O, in a stack of amorphous SiO₂ between Mo(110) electrodes with 1.8 more O per nm², by its depth"], "model": "The clean cell has 210 atoms and an area of 112 Å², with sides of 10.3 and 10.9 Å. It repeats the electrode and the oxide with no vacuum, so it's a shorted capacitor with two interfaces, whose outer planes of metal are 19.5 Å apart. The electrode is 5 atomic planes of bcc Mo(110). It has r²SCAN's lattice. The oxide has 2 O atoms beyond its formula for each interface. The learned potential PET-MAD melted the oxide and cooled it over 19 ps to its bulk's density, with springs that kept the electrode whole, the silica fully bonded and the layers from mixing. r²SCAN took the lowest of 2 such stacks, tried 14 local disturbances on it (none of the last round lowered it by over 0.06 eV), and relaxed its atoms and period. It is one model, and a real interface has many structures. A barrier comes from a straight line through the oxide's inner potentials, extended towards the metal, though in a glass they can bend. ", "method": "Plane-wave PAW DFT, with waves that fade out about a cutoff of 510 eV and end at 561, a shifted 2×2×1 k-mesh and 0.2 eV of Gaussian smearing, extrapolated to none. The meta-GGA r²SCAN and the screened hybrid HSE06 each relaxed all the atoms, and the meta-GGA LAK is a single point on r²SCAN's structures. Each functional's last run had a search for lower electronic states, and a free spin unless a note says otherwise. A hybrid gives the oxide the widest gap of these, and is the least suited to the metal. The learned potential PET-MAD relaxed 13 starts at this site. r²SCAN relaxed 3 of the resulting forms, and then the lowest with its ions moved as for a higher and a lower charge. HSE06 began from r²SCAN's lowest, from any near rival of another charge, and with those moves if a level lay near the Fermi level. Before r²SCAN's lowest form was chosen, another learned potential relaxed 64 distortions of the best so far, and r²SCAN relaxed 2 of the new forms that it gave. The lattice is the clean stack's. Every formation energy includes r²SCAN's step to a 4×4×1 mesh, which is −0.03 eV. The oxide's band edges are its bulk's in the same functional, lined up by the potential at its inner atoms. A glass's lie in the tails of its bands. The cell is neutral, so any charge on the defect comes from the electrodes, whose Fermi level sets it. Every value is for this cell's 8.9 × 10¹³ defects per cm², with no correction to a lone defect. Inside the oxide that density favours smaller charges, lowers a positive defect's levels and raises a negative one's. No value has vibrations or temperature.", "known_errors": "Against 10 measured barriers for electrons, in stacks with stoichiometric interfaces, HSE06 was 1.34 eV off on average (42% of their size), mostly too low. That failed our check, as it did no better between like cases than predicting no change. Against 8 measured barriers for electrons, in stacks with oxidised interfaces, HSE06 was 0.80 eV off on average (25% of their size), mostly too low. That failed our check, as it did no better between like cases than predicting no change. A defect's shift of the barrier had the measured sign in 9 of 9 cases in HSE06, as a median over sites, though 7 of those medians were under 0.1 eV. No formation energy or size of a shift was checked. Where this model's barriers differ from a real gate's, a defect inside the oxide can take another charge there, and its energy differs by about its charge times that. In r²SCAN, doubling the cell's area (at one k-point) lowered the formation energies of charged defects inside the oxide by 0.07 to 0.21 eV in HfO₂ (four cases, averaging 3.5% of their mean size) and by 0.4 to 0.5 eV in SiO₂ (three, 23%). It moved two in amorphous Al₂O₃ by −0.1 and +0.7 eV, the second of which had rebuilt the small cell's glass, and two at an interface by up to 0.06 eV. A harder search, from other random starts, agreed within 0.02 eV in 22 of 23 sampled cases, and lowered one O vacancy in a glass by 1.4 eV (23%). Both used only PET-MAD. Further starts from another learned potential lowered 5 of 50 cases by over 0.1 eV, by a median of 0.4 eV (19%) and up to 4.8, and the method says whether this case had those. No search annealed, so a lower form can still be missed, above all in a glass.", "notes": ["In HSE06 and r²SCAN the bonding also changed over 5 Å from the defect (Mo70–O208, Mo7–O154, Mo11–O122 and Mo76–O193), which is particular to this model, and the bands' shifts include that dipole. Atoms there moved by up to 0.9 Å, so in another cell the energy could differ by half an eV or more."], "conventions": "A formation energy exchanges atoms with N₂ molecules and O₂ molecules. Edges and peaks count from the Fermi level, and the near atoms' places from the defect, with z rising through the oxide from interface 1 to 2. The barrier runs from the Fermi level to the oxide's conduction edge, and HSE06's is for its own relaxed stack. The bands' shift fades towards a far electrode because the two are shorted. A peak is one in the density of Kohn–Sham states on the oxide's atoms near the defect, between −5 and +2.8 eV, and isn't a charge transition level. An orbital of both spins that lay wholly on those atoms would count as two states. The defect's charge state counts from the clean site, and is inferred from the count of electrons, the spin and the electrode's gain of Bader electrons, where those agree. Other charge states are given if they were found within 0.7 eV in r²SCAN, or 0.35 in HSE06. The electrode's gain is a tenth to four fifths of the charge, since the oxide's polarisation offsets part of it, and its outer layer can take part.", "the_site_in_the_clean_stack_in_r²SCAN": [{"atom": "O118", "bonds_angstrom": ["Si 1.61", "Si 1.62"], "bader_charge": -1.68}], "formation_energy_eV": {"HSE06": 4.01, "LAK": 3.83, "r²SCAN": 4.0}, "inferred_charge_state": {"HSE06": "−1", "LAK": "−1", "r²SCAN": "−1"}, "electron_barrier_of_the_clean_interface_eV": {"HSE06": 2.97, "LAK": 2.46, "r²SCAN": 2.7}, "agreement_of_the_functionals": {"formation_energy": "the same sign in all, with a spread of 0.18 eV, or 5% of its mean size"}, "relaxed_structure": {"HSE06": {"bonds_angstrom": {"N211": {"Si85": 1.6, "Si144": 1.62}}, "new_bonds_between_host_atoms_angstrom": {"Mo70–O208": 2.34}, "largest_move_of_a_host_atom_angstrom": {"within 5 Å": 0.42, "beyond": 0.87}, "near_atoms_angstrom": {"N211": [0.0, 0.0, 0.0], "Si85": [1.27, 0.03, -0.98], "Si144": [-1.29, 0.69, 0.69], "O192": [-2.03, -0.3, 1.77], "O173": [2.12, 1.44, -0.97], "O182": [0.91, -0.08, -2.61], "O120": [-1.05, 2.12, 1.49], "O201": [-2.54, 1.17, -0.3], "O158": [2.4, -1.22, -0.88], "O190": [-1.04, -3.56, -1.33], "Si114": [2.46, 2.91, -1.47], "O183": [-2.33, -1.68, -3.02], "Si184": [-3.5, -0.32, 2.41], "Si171": [-1.11, 3.29, 2.55], "Si133": [-4.06, 1.44, 0.14], "Si92": [3.41, -2.08, -1.77], "O152": [1.53, 4.1, -0.9]}}, "r²SCAN": {"bonds_angstrom": {"N211": {"Si85": 1.6, "Si144": 1.62}}, "new_bonds_between_host_atoms_angstrom": {"Mo7–O154": 2.26, "Mo11–O122": 2.49, "Mo76–O193": 2.47}, "largest_move_of_a_host_atom_angstrom": {"within 5 Å": 0.5, "beyond": 0.58}}}, "other_minima_without_the_electronic_search": {"HSE06": [{"eV_higher": 0.64, "bonded_to": "two Si"}], "r²SCAN": [{"eV_higher": 0.06, "bonded_to": "two Si"}, {"eV_higher": 0.61, "bonded_to": "two Si"}]}, "electrons": {"HSE06": {"oxide_edges_nearest_the_defect_in_the_clean_stack_eV": {"valence": -4.53, "conduction": 2.94}, "those_edges_as_the_layer_of_defects_shifts_them_eV": {"valence": -4.19, "conduction": 3.28}, "peaks_that_it_adds_in_that_gap": [{"eV": -3.94, "state": "filled", "states_on_the_near_atoms": 3.1, "mostly_on": ["O192", "O120", "O201"]}, {"eV": -1.68, "state": "filled", "states_on_the_near_atoms": 3.8, "mostly_on": ["N211"]}], "bader_electrons_gained_by_the_electrode": -0.42, "bader_charges": {"N211": -2.32, "Si85": 3.29, "Si144": 3.3}, "their_changes_from_the_clean_stack": {"Si85": -0.05, "Si144": -0.04}, "spin_on_the_near_atoms_muB": 0.0, "shift_of_the_oxide's_bands_eV_by_distance_from_that_interface": {"4 Å": 0.32, "8 Å": 0.48, "10 Å": 0.41, "13 Å": 0.22, "16 Å": 0.08}}, "LAK": {"oxide_edges_nearest_the_defect_in_the_clean_stack_eV": {"valence": -3.79, "conduction": 2.43}, "those_edges_as_the_layer_of_defects_shifts_them_eV": {"valence": -3.35, "conduction": 2.87}, "peaks_that_it_adds_in_that_gap": [{"eV": -3.09, "state": "filled", "states_on_the_near_atoms": 3.2, "mostly_on": ["O192", "O120", "O201"]}, {"eV": -1.05, "state": "filled", "states_on_the_near_atoms": 3.8, "mostly_on": ["N211"]}], "bader_electrons_gained_by_the_electrode": -0.38, "bader_charges": {"N211": -2.37, "Si85": 3.34, "Si144": 3.36}, "their_changes_from_the_clean_stack": {"Si85": -0.04, "Si144": -0.03}, "spin_on_the_near_atoms_muB": 0.0, "shift_of_the_oxide's_bands_eV_by_distance_from_that_interface": {"4 Å": 0.4, "8 Å": 0.51, "10 Å": 0.4, "13 Å": 0.2, "16 Å": 0.09}}, "r²SCAN": {"oxide_edges_nearest_the_defect_in_the_clean_stack_eV": {"valence": -3.68, "conduction": 2.68}, "those_edges_as_the_layer_of_defects_shifts_them_eV": {"valence": -3.26, "conduction": 3.11}, "peaks_that_it_adds_in_that_gap": [{"eV": -3.0, "state": "filled", "states_on_the_near_atoms": 3.3, "mostly_on": ["O192", "O120", "O201"]}, {"eV": -0.99, "state": "filled", "states_on_the_near_atoms": 3.8, "mostly_on": ["N211"]}], "bader_electrons_gained_by_the_electrode": -0.37, "bader_charges": {"N211": -2.33, "Si85": 3.31, "Si144": 3.32}, "their_changes_from_the_clean_stack": {"Si85": -0.05, "Si144": -0.04}, "spin_on_the_near_atoms_muB": 0.0, "shift_of_the_oxide's_bands_eV_by_distance_from_that_interface": {"4 Å": 0.39, "8 Å": 0.5, "10 Å": 0.39, "13 Å": 0.2, "16 Å": 0.09}}}, "run_times": ["search of the defect's forms with the learned potential PET-MAD (210 atoms): 226 s on 16 vCPUs (AMD EPYC).", "relaxation with r²SCAN, 4 runs (210 atoms): 91 to 1,965 s each on 16 vCPUs (AMD EPYC, Intel Xeon, Intel Xeon 6975P-C).", "single point with r²SCAN, 2 runs (210 atoms): 262 to 538 s each on 16 vCPUs (AMD EPYC).", "relaxation with r²SCAN, 5 runs (210 atoms): 14 to 30 s each on one H100.", "relaxations with a learned potential, and not DFT (210 atoms): 12 s on one shared H100.", "single point with r²SCAN, 3 runs (210 atoms): 14 to 34 s each on one H100.", "single point with HSE06, 2 runs (210 atoms): 164 to 191 s each on one H200.", "relaxation with HSE06, 5 runs (210 atoms): 26 to 118 s each on one H100.", "single point with HSE06 (210 atoms): 188 s on one H100.", "single point with LAK (210 atoms): 1,260 s on 16 vCPUs (AMD EPYC).", "single point with LAK, 2 runs (210 atoms): 46 to 49 s each on one H100."]}